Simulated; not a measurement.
{"formula": "SrZnMn(PO4)2", "space_group": "P-1", "property": "electronic permittivity and Born charges", "method": {"name": "HSE06 perturbation theory, with the ions held, on the structure from r²SCAN+U (U = 1.7 eV on Mn), in its magnetic order", "program": "dft", "known_error": "In our tests of HSE06 on 15 magnetic insulators, beside four in which it gave no value or didn't finish, the electronic permittivity was typically 6% from the measured one, and no crystal's mean error was much over 10%, except in two compounds of Eu, whose values were 20 and 51% too high."}, "notes": ["The indices and the reflectance, at normal incidence, hold well below the gap and above the vibrations, and the polarisability is by Clausius and Mossotti's relation. A single permittivity is a mean over directions, and the single index and the reflectance follow from the mean electronic permittivity. The principal indices are listed lowest first, and the birefringence is their spread.", "Tensors have x along a and y in the plane of a and b, and a Born tensor is that of the atom at its site's listed position, with a row for each direction of the field. An element's sites are numbered in the structure's order.", "The structure's stability wasn't tested in HSE06.", "The remaining notes are on the crystal's structure and ground state.", "In our tests on oxides of divalent Mn or Ni, the gap in r²SCAN with a U was mostly too narrow, by up to 1.8 eV.", "r²SCAN+U can choose the wrong magnetic order, or give one to a crystal that really has none."], "values": {"electronic_permittivity": 2.85, "refractive_index": 1.69, "principal_refractive_indices": [1.675, 1.682, 1.711], "birefringence": 0.036, "reflectance_below_the_gap": 0.066, "electronic_polarisability_Å3_per_formula_unit": 14.5, "electronic_permittivity_tensor": [[2.91, 0.02, 0.04], [0.02, 2.82, 0], [0.04, 0, 2.84]], "born_charges_e": [{"site": "Sr", "mean": 2.64, "tensor": [[2.44, 0.13, -0.03], [0.12, 2.63, 0.14], [0.07, 0.03, 2.85]]}, {"site": "Zn", "mean": 2.23, "tensor": [[2.4, -0.09, 0.17], [-0.06, 2.29, 0.11], [-0.03, 0.07, 1.99]]}, {"site": "Mn", "mean": 2.33, "tensor": [[2.46, 0.04, 0.1], [0.11, 2.25, -0.27], [0.15, -0.02, 2.28]]}, {"site": "P1", "mean": 3.4, "tensor": [[3.67, 0.19, 0.13], [-0.03, 3.05, -0.08], [0.1, 0, 3.47]]}, {"site": "P2", "mean": 3.47, "tensor": [[3.59, -0.04, -0.16], [-0.05, 3.64, 0.13], [0.08, -0.16, 3.18]]}, {"site": "O1", "mean": -1.76, "tensor": [[-1.61, -0.1, -0.17], [-0.13, -1.76, -0.48], [-0.11, -0.53, -1.9]]}, {"site": "O2", "mean": -1.8, "tensor": [[-2.03, 0.33, -0.08], [0.43, -2.07, 0.07], [-0.06, 0.03, -1.3]]}, {"site": "O3", "mean": -1.73, "tensor": [[-1.65, 0.18, -0.45], [0.16, -1.68, 0.22], [-0.52, 0.36, -1.87]]}, {"site": "O4", "mean": -1.69, "tensor": [[-1.4, -0.05, -0.18], [-0.03, -1.36, 0.44], [-0.16, 0.43, -2.31]]}, {"site": "O5", "mean": -1.77, "tensor": [[-1.21, -0.11, 0.07], [-0.1, -2.62, 0.15], [0.01, 0.1, -1.48]]}, {"site": "O6", "mean": -1.76, "tensor": [[-2.63, -0.35, -0.05], [-0.4, -1.3, -0.23], [-0.13, -0.14, -1.35]]}, {"site": "O7", "mean": -1.77, "tensor": [[-1.78, 0.15, 0.22], [0.21, -1.5, -0.55], [0.24, -0.44, -2.04]]}, {"site": "O8", "mean": -1.79, "tensor": [[-2.25, -0.28, 0.41], [-0.24, -1.58, 0.36], [0.35, 0.29, -1.53]]}]}, "structure": {"cell": {"a": 5.463, "b": 6.906, "c": 9.427, "alpha": 110.5, "beta": 102.04, "gamma": 97.72}, "sites": [["Sr", "2i", 0.2395, 0.2988, 0.047], ["Zn", "2i", 0.0059, 0.1202, 0.3583], ["Mn", "2i", 0.3731, 0.6665, 0.4415], ["P", "2i", 0.164, 0.4831, 0.7021], ["P", "2i", 0.3909, 0.9176, 0.2236], ["O", "2i", 0.016, 0.2527, 0.5841], ["O", "2i", 0.0422, 0.3811, 0.3063], ["O", "2i", 0.2044, 0.9493, 0.0936], ["O", "2i", 0.2627, 0.5025, 0.8695], ["O", "2i", 0.3234, 0.6935, 0.22], ["O", "2i", 0.3289, 0.0311, 0.7839], ["O", "2i", 0.3582, 0.0732, 0.3836], ["O", "2i", 0.3867, 0.5554, 0.6405]], "relaxed_in": "r²SCAN+U (U = 1.7 eV on Mn)", "starting_structure": "a calculated one from the Materials Project"}, "ground_state": {"method": "r²SCAN+U", "program": "dft", "energy_above_hull_meV_per_atom": 14, "magnetic_order": "antiferromagnetic"}, "run_times": {"this_property": ["HSE06 single point (52 atoms, 6 k-points, spin-polarised): 70 s on 16 vCPUs (Intel Xeon).", "HSE06 DFPT permittivity and Born charges with their ground state (52 atoms, 6 k-points, further k-points of its own for the field's response, spin-polarised): 15 min on 32 vCPUs (Intel Xeon).", "Together these used 8.5 vCPU-hours."]}}